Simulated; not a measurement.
{"formula": "RbOsCl2F6", "space_group": "Pmmn", "property": "a calculation that gave no result", "of": {"calculation": "magnetocrystalline anisotropy", "settings": {"functional": "r2SCAN", "self-consistent": false}}, "method": {"name": "magnetocrystalline anisotropy, for the crystal as relaxed in r²SCAN+rVV10", "program": "dft"}, "notes": ["The remaining notes are on the crystal's structure and ground state.", "Without a U, the gap in r²SCAN+rVV10 of a compound with moments on an open d shell can be several times too narrow.", "With spin–orbit coupling a gap in r²SCAN+rVV10 is usually too narrow, so it needn't be nearer the real one than the gap without.", "The magnetic orders were compared without spin–orbit coupling, which is strong on Os, and can change which is lowest.", "r²SCAN+rVV10 can choose the wrong magnetic order, or give one to a crystal that really has none."], "caution": "The crystal's structure or ground state is in some doubt; see the notes after the results.", "structure": {"origin_choice": 2, "cell": {"a": 6.268, "b": 7.409, "c": 8.414}, "sites": [["Rb", "2a", 0.25, 0.25, 0.0869], ["Os", "2b", 0.25, 0.75, 0.3239], ["Cl", "4e", 0.25, 0.615, 0.7924], ["F", "4e", 0.25, 0.4956, 0.3199], ["F", "4f", 0.5348, 0.25, 0.5238], ["F", "4f", 0.5362, 0.25, 0.8398]], "relaxed_in": "r²SCAN+rVV10", "starting_structure": "a calculated one from the Alexandria database"}, "ground_state": {"method": "r²SCAN+rVV10", "program": "dft", "energy_above_hull_meV_per_atom": 84, "magnetic_order": "antiferromagnetic"}, "notes_on_the_results": {"notes": ["The anisotropy is not settled, since the spins' response to spin–orbit coupling could not be solved in second variation. Self-consistent runs, which don't need that response, weren't made.", "The remaining notes are on the crystal's structure and ground state.", "The crystal's relaxation moved far from the starting structure."]}, "run_times": {"this_calculation": ["r²SCAN single point with force-theorem magnetic anisotropy, stopped by an error (20 atoms, 36 k-points, spin-polarised): 98 s on 16 vCPUs (Intel Xeon).", "r²SCAN single point (20 atoms, 36 k-points, spin-polarised): 90 s on 4 vCPUs (Intel Xeon).", "pymatgen, Ewald sums of magnetic dipoles: 1 s on 4 vCPUs (Intel Xeon).", "Together these used 32 vCPU-minutes."]}}